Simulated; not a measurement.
{"formula": "Ca6RuSb2", "space_group": "P-62m", "property": "a calculation that gave no result", "of": {"calculation": "magnetocrystalline anisotropy", "settings": {"functional": "r2SCAN", "self-consistent": false}}, "method": {"name": "magnetocrystalline anisotropy, for the crystal as relaxed in r²SCAN+rVV10", "program": "dft"}, "notes": ["The remaining notes are on the crystal's structure and ground state.", "The magnetic orders were compared without spin–orbit coupling, which is strong on Ru, and can change which is lowest.", "r²SCAN+rVV10 can give a metal moments that are too large, or that the real one lacks, and can choose the wrong order."], "structure": {"cell": {"a": 8.199, "c": 4.437}, "sites": [["Ca", "3f", 0.4072, 0, 0], ["Ca", "3g", 0.7601, 0, 0.5], ["Ru", "1a", 0, 0, 0], ["Sb", "2d", "1/3", "2/3", 0.5]], "relaxed_in": "r²SCAN+rVV10", "starting_structure": "a calculated one from the Alexandria database"}, "ground_state": {"method": "r²SCAN+rVV10", "program": "dft", "energy_above_hull_meV_per_atom": 79, "magnetic_order": "antiferromagnetic"}, "notes_on_the_results": {"notes": ["The anisotropy is not settled, since the spins' response to spin–orbit coupling could not be solved."]}, "run_times": {"this_calculation": ["r²SCAN single point with force-theorem magnetic anisotropy, stopped by an error (18 atoms, 5×5×5 k-mesh, spin-polarised): 2.6 min on 16 vCPUs (AMD EPYC)."]}}